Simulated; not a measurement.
{"material": "amorphous SiO₂/largely crystalline HfO₂ with an oxide layer of 75% Nb and 25% Ba", "family": "dipole layers between amorphous silica and largely crystalline hafnia", "design": {"dopant": "Nb", "codopant": "Ba", "share": 25}, "added_cations_1e14_per_cm2": {"Ba": 1.81, "Nb": 5.44}, "method": "Learned potentials made this structure. NEP89 quenched the two films, and PET-MAD relaxed them, and then, with every mass set to 25 u, melted the middle of the stack at 5000 K, held it at 3200 K for 4.5 ps, cooled it to 1400 K in 9 ps and then to 100 K, and relaxed it. r²SCAN at 500 eV (PAW, Γ point, dipole correction) then relaxed it for up to 12 steps, towards 0.12 eV/Å. Atoms tagged 0 stayed where the potentials put them, and those tagged 2 moved as one body. The undoped stacks' and crystalline oxides' values were calculated beforehand in the DFT code, with the same PAW files. A threshold shift is the vacuum step of a blank, which is the same stack with a layer of HfO₂, less this stack's.", "check_against_measurements": "This method missed its check: for six elements, differences between mean shifts were 0.32 V off, where 0.25 was allowed and predicting no change gives 0.44. That supports a large change's direction, and not its size. The other quantities are unchecked. No measured shift was compared for Ba. No measured shift was compared for Nb.", "limits": "There is no silicon channel, gate metal or fixed charge, and the layer was put at the interface by hand. The potentials have no explicit long-range electrostatics. PET-MAD's energies favour large dipoles more than r²SCAN's do, so it probably exaggerates differences between layers. The slab's free faces can set its gap. The melt's height is fixed by an assumed volume for each oxide, which the added thickness mostly repeats.", "note": "This is one small glass. Its step scatters from glass to glass by 0.6 to 1.2 V, depending on the layer, so only the mean of many is a prediction. A state's shares are as the DFT code divides it among the atoms, and another division would give other shares.", "zero_of_the_shifts": "The blank only adds HfO₂ to HfO₂, which should shift nothing, yet its vacuum step lies 0.26 ± 0.05 V from that of the stack with no layer, for an unknown cause. So the zero of these shifts is unsure by about that much, and those from the blank were mostly more negative than the measured ones.", "threshold_shift_of_all_cells_V": {"mean": -0.672, "standard_error": 0.066, "cells": 127, "mean_from_the_stack_with_no_layer": -0.406}, "r2SCAN": {"vacuum_step_hafnia_less_silica_eV": -0.924, "slab_gap_eV": 3.405, "highest_filled_state_shares": {"Si": 0.02, "O": 0.95, "Hf": 0.01, "Nb": 0.01, "Ba": 0.01}, "lowest_empty_state_shares": {"Si": 0.01, "O": 0.31, "Hf": 0.02, "Nb": 0.66, "Ba": 0.0}, "threshold_shift_V": -0.942, "largest_force_left_eV_per_angstrom": 0.098, "dopants": {"Ba": {"effective_coordination_number": 4.54, "oxygen_bond_angstrom": 2.683, "share_of_its_oxygens_on_Si": 0.6, "share_of_its_oxygens_on_Hf": 0.1}, "Nb": {"effective_coordination_number": 4.68, "oxygen_bond_angstrom": 1.921, "share_of_its_oxygens_on_Si": 0.32, "share_of_its_oxygens_on_Hf": 0.44}}, "Si_O_Si_bridges": 43, "oxygens_on_one_Si": 11, "O_O_bonds": 0}, "structure_from_the_learned_potentials": {"cell_angstrom": [10.5, 10.5, 30.0], "elements": "Si O O O O Si O Si O O O O O O O O Si O O O O Si Si O Si Si Si Si O O O O O O O O O Si O O O Si Si O O O Si O Si Si Si Si O O Si O O O O O O O Si Si O O Si Si O Si O O O O O O O Hf O O O O O O Hf Hf Hf Hf Hf Hf Hf O O Hf Hf Hf Hf Hf Hf Hf Hf Hf Hf O O O O O Hf O O O Hf O O Hf O O O O O O O O O O O O O Hf O O Hf O O O O O Hf O O O O O O Nb O O Nb O O O O Nb Ba O O Nb O O Nb Ba O O Nb O O O O", "tags": "0000011001100101111111111000100010000001101111100111010010010100111111102211121211121211122221211111122122122111212211122212221222112222111221121111111111111111111111111", "positions_angstrom": [[9.438, 1.567, 7.487], [3.667, 6.087, 7.647], [10.252, 8.343, 5.867], [7.912, 2.169, 7.64], [0.241, 3.894, 8.768], [9.744, 9.183, 12.037], [9.145, 1.102, 17.306], [0.986, 3.529, 7.395], [6.335, 0.138, 7.402], [6.753, 6.039, 12.063], [6.626, 0.08, 10.883], [3.45, 8.221, 9.17], [4.907, 9.695, 5.51], [9.017, 2.106, 11.255], [9.073, 8.654, 8.366], [0.254, 3.762, 13.057], [0.184, 5.315, 12.666], [6.348, 2.83, 11.34], [0.409, 5.199, 11.015], [2.92, 8.162, 13.297], [1.353, 6.13, 13.369], [6.165, 7.109, 11.001], [7.903, 3.262, 11.454], [9.28, 6.059, 13.023], [9.878, 4.868, 9.794], [6.342, 1.71, 7.757], [2.511, 9.424, 8.58], [1.383, 8.343, 6.07], [2.372, 0.056, 12.518], [2.467, 2.821, 7.517], [5.47, 8.047, 7.45], [5.261, 2.635, 6.941], [7.885, 3.936, 12.934], [9.355, 0.16, 6.706], [1.267, 4.969, 6.721], [10.402, 2.577, 6.631], [9.43, 6.233, 9.107], [3.481, 10.419, 5.922], [10.253, 1.352, 8.881], [2.091, 10.258, 9.864], [5.198, 6.489, 9.777], [2.72, 5.62, 6.4], [2.462, 0.773, 11.092], [8.448, 4.294, 10.304], [5.753, 1.82, 9.24], [3.683, 5.792, 12.151], [0.968, 2.905, 14.268], [7.583, 8.795, 6.121], [6.082, 9.27, 6.586], [5.622, 1.385, 10.874], [2.941, 6.536, 13.338], [8.898, 7.665, 9.623], [2.229, 6.995, 5.636], [10.172, 10.411, 11.105], [9.071, 9.065, 6.778], [2.196, 9.582, 5.351], [10.491, 1.581, 14.487], [1.453, 8.596, 7.676], [3.56, 4.339, 5.734], [7.355, 7.683, 10.065], [3.37, 10.364, 7.562], [9.762, 7.98, 10.943], [4.518, 7.212, 8.459], [3.714, 2.834, 6.42], [0.366, 8.937, 13.147], [7.312, 6.339, 18.504], [1.879, 9.38, 13.55], [7.756, 5.532, 13.259], [1.275, 1.927, 10.926], [10.258, 1.379, 10.523], [3.878, 1.534, 10.809], [3.457, 1.497, 5.491], [0.313, 9.791, 22.622], [3.818, 2.017, 22.83], [2.457, 7.515, 17.107], [7.613, 2.226, 15.098], [5.268, 0.597, 20.312], [7.316, 0.544, 24.211], [5.555, 3.364, 21.009], [7.312, 9.79, 22.624], [2.34, 0.904, 17.77], [5.602, 5.89, 20.549], [2.047, 3.378, 21.003], [5.564, 6.951, 24.642], [7.418, 4.92, 20.524], [3.816, 0.543, 24.21], [9.023, 2.39, 18.978], [7.176, 9.852, 20.396], [2.07, 7.291, 19.135], [2.064, 8.382, 23.107], [9.065, 3.135, 23.126], [9.063, 4.509, 24.596], [2.066, 1.694, 24.646], [2.372, 9.561, 16.974], [5.565, 8.381, 23.106], [0.416, 9.87, 20.412], [1.932, 2.088, 19.28], [5.73, 2.22, 19.211], [5.488, 7.284, 19.044], [3.807, 4.624, 20.497], [3.795, 9.816, 20.59], [7.314, 5.801, 24.221], [3.814, 5.802, 24.22], [5.6, 8.552, 20.962], [9.064, 6.95, 24.642], [5.563, 9.756, 24.573], [6.033, 1.143, 17.384], [2.062, 4.509, 24.595], [5.566, 3.133, 23.127], [3.79, 5.972, 18.806], [9.11, 3.399, 20.892], [2.268, 0.589, 20.581], [0.314, 5.8, 24.22], [1.985, 4.944, 16.912], [3.812, 4.541, 22.641], [0.315, 0.544, 24.21], [0.012, 1.181, 19.714], [9.379, 6.178, 16.501], [9.075, 5.952, 20.758], [0.313, 4.542, 22.64], [5.564, 4.509, 24.595], [7.315, 4.543, 22.64], [2.001, 8.533, 20.981], [0.315, 2.019, 22.831], [9.067, 9.754, 24.574], [2.063, 6.95, 24.64], [3.79, 8.591, 19.032], [3.815, 7.265, 22.825], [0.314, 7.264, 22.823], [9.065, 8.38, 23.107], [7.217, 3.574, 19.013], [9.055, 3.66, 17.27], [2.066, 3.133, 23.126], [9.066, 1.693, 24.648], [7.314, 7.264, 22.824], [7.316, 2.019, 22.832], [0.266, 3.693, 15.583], [7.616, 1.15, 19.742], [0.261, 4.903, 20.567], [5.567, 1.694, 24.649], [2.066, 9.756, 24.575], [2.093, 5.874, 20.682], [6.535, 9.129, 18.573], [3.81, 9.79, 22.622], [5.378, 0.932, 12.646], [3.765, 5.79, 16.616], [4.376, 9.624, 16.592], [5.58, 8.306, 11.956], [9.208, 2.216, 15.828], [0.388, 6.122, 18.76], [7.615, 8.404, 16.334], [0.44, 3.591, 18.865], [1.872, 9.797, 15.102], [6.136, 9.941, 16.659], [3.194, 4.216, 10.483], [9.041, 9.115, 20.776], [6.306, 10.02, 14.698], [6.414, 9.844, 12.737], [1.017, 9.065, 18.655], [3.608, 6.072, 14.756], [7.516, 6.642, 16.585], [5.057, 2.952, 14.423], [8.28, 9.395, 12.709], [3.82, 3.045, 19.12], [0.142, 4.915, 17.229], [2.523, 2.816, 14.134], [4.723, 4.295, 16.633], [7.194, 5.832, 14.747], [5.404, 6.955, 16.95]]}, "structure_after_r2SCAN": {"cell_angstrom": [10.5, 10.5, 30.0], "elements": "Si O O O O Si O Si O O O O O O O O Si O O O O Si Si O Si Si Si Si O O O O O O O O O Si O O O Si Si O O O Si O Si Si Si Si O O Si O O O O O O O Si Si O O Si Si O Si O O O O O O O Hf O O O O O O Hf Hf Hf Hf Hf Hf Hf O O Hf Hf Hf Hf Hf Hf Hf Hf Hf Hf O O O O O Hf O O O Hf O O Hf O O O O O O O O O O O O O Hf O O Hf O O O O O Hf O O O O O O Nb O O Nb O O O O Nb Ba O O Nb O O Nb Ba O O Nb O O O O", "tags": "0000011001100101111111111000100010000001101111100111010010010100111111102211121211121211122221211111122122122111212211122212221222112222111221121111111111111111111111111", "positions_angstrom": [[9.438, 1.567, 7.487], [3.667, 6.087, 7.647], [10.252, 8.343, 5.867], [7.912, 2.169, 7.64], [0.241, 3.894, 8.768], [9.888, 9.122, 11.995], [9.421, 0.851, 16.886], [0.986, 3.529, 7.395], [6.335, 0.138, 7.402], [6.823, 5.97, 12.005], [6.762, 0.08, 10.768], [3.45, 8.221, 9.17], [4.907, 9.695, 5.51], [9.054, 2.021, 11.252], [9.073, 8.654, 8.366], [0.321, 3.804, 12.857], [0.301, 5.375, 12.541], [6.422, 2.772, 11.364], [0.512, 5.293, 10.905], [3.048, 8.187, 13.384], [1.536, 6.099, 13.234], [6.189, 7.028, 10.955], [7.978, 3.203, 11.438], [9.384, 6.079, 12.92], [9.918, 4.882, 9.77], [6.342, 1.71, 7.757], [2.511, 9.424, 8.58], [1.383, 8.343, 6.07], [2.464, 0.018, 12.472], [2.467, 2.821, 7.517], [5.47, 8.047, 7.45], [5.261, 2.635, 6.941], [8.036, 3.9, 12.895], [9.355, 0.16, 6.706], [1.267, 4.969, 6.721], [10.402, 2.577, 6.631], [9.43, 6.233, 9.107], [3.481, 10.419, 5.922], [10.253, 1.352, 8.881], [2.084, 10.255, 9.85], [5.289, 6.46, 9.686], [2.72, 5.62, 6.4], [2.512, 0.756, 11.061], [8.532, 4.248, 10.311], [5.785, 1.843, 9.239], [3.824, 6.055, 11.882], [1.189, 2.814, 13.836], [7.583, 8.795, 6.121], [6.082, 9.27, 6.586], [5.673, 1.356, 10.842], [3.112, 6.582, 13.183], [8.939, 7.665, 9.62], [2.229, 6.995, 5.636], [10.274, 10.373, 11.091], [9.071, 9.065, 6.778], [2.196, 9.582, 5.351], [10.754, 1.456, 13.976], [1.453, 8.596, 7.676], [3.56, 4.339, 5.734], [7.419, 7.681, 10.117], [3.37, 10.364, 7.562], [9.901, 7.953, 10.878], [4.518, 7.212, 8.459], [3.714, 2.834, 6.42], [0.491, 8.876, 13.128], [7.572, 6.146, 18.294], [1.98, 9.388, 13.536], [7.877, 5.486, 13.149], [1.317, 1.907, 10.91], [10.307, 1.339, 10.513], [3.929, 1.472, 10.735], [3.457, 1.497, 5.491], [0.546, 9.529, 22.265], [4.05, 1.755, 22.473], [2.717, 7.282, 16.807], [7.889, 1.954, 14.718], [5.514, 0.392, 20.018], [7.549, 0.282, 23.854], [5.826, 3.134, 20.654], [7.545, 9.528, 22.266], [3.022, 0.507, 17.841], [5.835, 5.652, 20.257], [2.276, 3.127, 20.667], [5.797, 6.689, 24.284], [7.648, 4.666, 20.166], [4.048, 0.281, 23.852], [9.265, 2.139, 18.561], [7.403, 9.654, 20.083], [2.29, 7.025, 18.846], [2.297, 8.12, 22.749], [9.298, 2.873, 22.769], [9.296, 4.247, 24.238], [2.298, 1.432, 24.289], [2.7, 9.304, 16.817], [5.798, 8.119, 22.749], [0.636, 9.636, 20.086], [2.184, 1.832, 19.064], [5.952, 2.001, 18.879], [5.715, 7.088, 18.793], [4.061, 4.416, 20.166], [3.984, 9.662, 20.22], [7.546, 5.539, 23.864], [4.047, 5.54, 23.863], [5.801, 8.339, 20.613], [9.296, 6.688, 24.284], [5.796, 9.494, 24.216], [6.198, 0.95, 17.044], [2.295, 4.247, 24.238], [5.798, 2.871, 22.77], [4.034, 5.778, 18.514], [9.362, 3.133, 20.497], [2.41, 0.381, 20.453], [0.547, 5.538, 23.862], [2.262, 4.769, 16.59], [4.045, 4.279, 22.284], [0.548, 0.282, 23.852], [0.27, 0.912, 19.27], [9.678, 5.968, 16.218], [9.313, 5.681, 20.454], [0.546, 4.28, 22.282], [5.797, 4.247, 24.238], [7.548, 4.281, 22.283], [2.238, 8.286, 20.626], [0.548, 1.758, 22.474], [9.3, 9.492, 24.217], [2.296, 6.688, 24.282], [4.006, 8.382, 18.696], [4.047, 7.003, 22.467], [0.546, 7.002, 22.466], [9.298, 8.118, 22.749], [7.455, 3.334, 18.629], [9.315, 3.41, 16.864], [2.299, 2.871, 22.769], [9.298, 1.431, 24.291], [7.547, 7.002, 22.466], [7.549, 1.757, 22.475], [0.639, 3.405, 15.302], [7.862, 0.91, 19.342], [0.48, 4.636, 20.224], [5.8, 1.432, 24.291], [2.298, 9.494, 24.217], [2.327, 5.614, 20.376], [6.769, 8.918, 18.285], [4.043, 9.528, 22.264], [5.406, 0.785, 12.511], [4.069, 5.628, 16.324], [4.665, 9.311, 16.243], [5.614, 8.25, 11.88], [9.495, 1.977, 15.417], [0.624, 5.866, 18.456], [7.918, 8.265, 16.077], [0.707, 3.328, 18.493], [2.012, 9.884, 15.067], [6.399, 9.709, 16.387], [3.172, 4.095, 10.714], [9.264, 8.892, 20.43], [6.509, 9.979, 14.483], [6.557, 9.756, 12.526], [1.251, 8.817, 18.347], [3.865, 5.95, 14.49], [7.841, 6.502, 16.396], [5.177, 2.28, 14.605], [8.403, 9.277, 12.614], [4.053, 2.864, 18.813], [0.442, 4.659, 16.897], [2.722, 2.819, 13.482], [4.981, 4.102, 16.384], [7.359, 5.752, 14.65], [5.694, 6.768, 16.706]]}, "run_times": ["melt and quench of 2 cells with the learned potential PET-MAD, 64 runs (169 atoms): 2,236 to 5,344 s each on 4 vCPUs (AMD EPYC, Intel Xeon).", "r²SCAN relaxation, 127 runs (169 atoms): 127 to 1,087 s each on 16 vCPUs (AMD EPYC, Intel Xeon).", "HSE06 single point, 4 runs (169 atoms): 777 to 958 s each on 16 vCPUs (Intel Xeon)."]}